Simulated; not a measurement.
{"formula": "BaTiO3", "space_group": "R3m", "property": "point defect", "of": {"defect": "Cu on Ba's site"}, "method": {"name": "HSE06 supercell at one k-point, with the atoms relaxed from where r²SCAN left them after a search in PBEsol, and corrected for its size, with r²SCAN's changes of energy in a larger supercell of 130 atoms", "program": "VASP 6.6.1, with our DFT code for the band gap and the permittivities, and pydefect 0.10.1 for the correction", "known_error": "Twelve levels of V to Ni in five semiconductors, none an oxide or halide, lay 0.2 eV too near the valence band on average and up to 0.75; those tests had no larger supercell and no relaxation in the hybrid. This method failed a later check on 3d metals on a host atom's site, though it would have passed without the cases in Ge. It missed 10 of 29 measured levels, and we allowed at most a fifth. With each missed one put at a band edge, it was off by 22% of the gap on average, and a guess of mid-gap by 22%. That leaves out 16 more, which it hadn't settled or hadn't been run for. Of the 14 in hosts other than Ge it missed 1, and was off by 9%, against that guess's 22%."}, "notes": ["Charges from +1 to −3 were calculated, in a supercell of 60 atoms whose images lie 9.8 Å apart. There, at one mean-value k-point, away from Γ, VASP relaxed 32 defect structures with PBEsol, and then, with r²SCAN, the best at each charge that the defect held. A relaxation stops, often at its first step in the second functional, once it is predicted to gain under 4 meV more in the first or 8 meV in the second, and that gain is counted. One that runs out of steps may have up to 50 meV left. The size correction (after Kumagai and Oba) uses a static permittivity of 24 to 46 by axis.", "Where Cu has a partly filled d or f shell, its levels are less sure, since its starting structures and spins come from semilocal functionals, and a hybrid too can misplace such a shell.", "Each charge's spin was chosen at a k-point that splits degenerate levels, and in PBEsol unless another came close there, so a higher one may be the true one. Only the nearest neighbours are listed, so longer bonds may be left out.", "In such a compound of Ti, HSE06's gap may be too wide as well as too narrow, and the levels' depths err with it.", "The remaining notes are on the crystal's structure and ground state.", "The gap in r²SCAN is typically 20 to 30% too narrow, by our tests."], "caution": "Some of these results are doubtful; see the notes after them.", "values": {"host_band_gap_eV": 4.2, "stable_charges": [1, 0, -1], "transition_levels": [{"charges": "+1/0", "above_valence_band_eV": 1.27, "below_conduction_band_eV": 2.93}, {"charges": "0/-1", "above_valence_band_eV": 2.61, "below_conduction_band_eV": 1.59}], "capture_of_a_carrier": {"charge_before": -1, "captures": "hole", "zero_phonon_line_eV": 2.61, "relaxation_energy_eV": 1.74, "mean_phonon_energy_meV": 39, "huang_rhys_factor": null, "classical_barrier_to_nonradiative_capture_eV": 0.11, "emission_peak_if_radiative_eV": 0.87, "emission_width_at_300_K_eV": 0.77}}, "structure": {"cell": {"a": 5.68, "c": 6.994}, "sites": [["Ba", "3a", 0, 0, 0], ["Ti", "3a", 0, 0, 0.4865], ["O", "9b", 0.1635, 0.8365, 0.3496]], "relaxed_in": "r²SCAN", "starting_structure": "a measured one from the Crystallography Open Database"}, "ground_state": {"method": "r²SCAN", "program": "our DFT code", "energy_above_hull_meV_per_atom": 0, "magnetic_order": "none"}, "notes_on_the_results": {"notes": ["VASP then relaxed the perfect cell and three of the defect's structures in HSE06, on the same lattice. The perfect cell's atoms moved by up to 0.03 Å, which gained 0.13 eV, and the defect's structures were given the same moves beforehand. The valence-band top is the perfect cell's highest level, moved by r²SCAN's step from its k-point to the true top. The gap of 4.20 eV is HSE06's by our DFT code on r²SCAN's structure, plus the 0.24 eV by which relaxing widened it at the cell's k-point.", "With r²SCAN, VASP also relaxed the states that are stable or nearly so in a larger supercell, of 130 atoms whose images lie 12.7 Å apart, and corrected them likewise. That changed their energies by 0.00 eV at +1, +0.05 eV at 0 and −0.03 eV at −1. HSE06 wasn't run in that cell, and its energies at those charges are given the same changes.", "As the Fermi level rises through the gap, the defect's charge goes from +1 to 0, then −1. (+1/0) lies 1.27 eV above the valence-band top and 2.93 eV below the conduction-band bottom. (0/−1) lies 2.61 eV above the valence-band top and 1.59 eV below the conduction-band bottom.", "Counting from the valence-band top, the study from r²SCAN's energies, in HSE06's gap of 3.96 eV on r²SCAN's structure, has (+1/0) at 1.55 eV; (0/−1) at 2.63 eV.", "At a charge of −1, it has 9 O at 2.13 to 3.03 Å, where Ba had 12 O at 2.76 to 2.94 Å (of which 3 O are now 3.67 Å away), and lies 0.8 Å off the site. At a charge of 0, with one unpaired electron and 65% of the atoms' spin on one Cu, it has 4 O at 1.98 Å, where Ba had 12 O at 2.76 to 2.94 Å (of which 8 O are now 3.25 to 4.01 Å away), and lies 1.4 Å off the site. At a charge of +1, it has 4 O at 1.85 Å, where Ba had 12 O at 2.76 to 2.94 Å (of which 8 O are now 3.33 to 4.12 Å away), and lies 1.5 Å off the site.", "The defect's own relaxation in HSE06 gained 0.07 eV at +1, 0.04 eV at 0 and 0.05 eV at −1.", "At a charge of −1 the defect can capture a hole from the valence-band top, which frees 2.61 eV. The atoms then move, by 9.9 amu^½ Å in mass-weighted distance, and give 1.74 eV to phonons, so the emission peaks at 0.87 eV. Of that relaxation, 0.37 eV is the correction for the cell's size, mostly for the ions' polarisation beyond it. The motion and its forces are only those within the cell. By the forces that set off that motion, the phonons' mean energy is 39 meV, and so the Huang–Rhys factor is 45. That makes the band 0.61 eV wide at half its height in the cold, and 0.77 eV at 300 K. The two states' parabolas cross 0.11 eV up, which is the classical barrier to capture without light. Any error in HSE06's gap passes into these energies. Stiff modes rule the phonons' mean energy, and far softer ones the atoms' motion, so that Huang–Rhys factor can't be trusted. This isn't the light of a transition within Cu's own d or f shells, which wasn't calculated. In our one test, HSE06 put the emission of C in GaN 0.6 eV too low.", "The functionals r²SCAN, HSE06 and DD-RSH-CAM agree that this defect can turn positive (a donor level) or negative (an acceptor level), and that it is stable at a charge of +1, 0 and −1. A level counts here however deep it is, and needn't dope the crystal. Of the levels that can be compared, (+1/0) differs most: r²SCAN, HSE06 and DD-RSH-CAM put it 39%, 30% and 18% of the way up their gaps, and differ by 21% of the gap. These results aren't independent: each hybrid starts from r²SCAN's structures and spins and tries no other charge, and r²SCAN takes HSE06's band edges."]}, "run_times": {"this_property": ["Our DFT code, r²SCAN single point, 2 runs (5 atoms): 6 s (128 k-points) and 8 s (9×9×9 k-mesh) on 4 vCPUs (AMD EPYC).", "Our DFT code, HSE06 single point with band energies (5 atoms, 128 k-points, bands at 2 k-points): 14 s on 16 vCPUs (AMD EPYC).", "Our DFT code, r²SCAN single point with band energies (5 atoms, 250 k-points, bands at 4 k-points): 6 s on 4 vCPUs (AMD EPYC).", "Our DFT code, r²SCAN DFPT Γ-point phonons, permittivity and Born charges with their ground state (5 atoms, 128 k-points, further k-points of its own for the field's response): 19 s on 4 vCPUs (AMD EPYC).", "pydefect, finite-size charge corrections, 35 runs: 1 to 5 s each on 4 vCPUs (AMD EPYC), summing to 85 s.", "Its runs, timed or not, include those on the perfect crystal, and the semilocal search for the defect's structures."]}}